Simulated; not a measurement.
{"formula": "CuAu2Zn6", "space_group": "Immm", "property": "plasma frequency and Fermi velocity", "method": {"name": "r²SCAN", "program": "The DFT code and BoltzTraP2 26.3.1", "known_error": "In our tests on 28 metals, its plasma frequencies missed the measured ones by 13% in the median and were mostly too high, most of all in the magnets Fe and FeSn, at 1.7 and 2.6 times the measured."}, "notes": ["The sums over the Fermi surface are at 300 K, without spin–orbit coupling. The plasma frequency is Drude's, unscreened. All electrons are taken to have one mean free path λ, which isn't calculated. Correlations that make electrons heavier are left out."], "caution": "Some of these results are doubtful; see the notes after them.", "values": {"plasma_frequency_eV": 7.41, "rms_fermi_velocity_1e5_m_per_s": 10.4, "resistivity_times_mean_free_path_1e-16_ohm_m2": 10.0, "lowest_plasma_frequency_eV": 6.7, "highest_plasma_frequency_eV": 7.8, "resistivity_times_mean_free_path_along_best_axis_1e-16_ohm_m2": 9.4, "resistivity_times_mean_free_path_along_worst_axis_1e-16_ohm_m2": 11.0}, "structure": {"cell": {"a": 3.068, "b": 7.087, "c": 13.05}, "sites": [["Cu", "2a", 0, 0, 0], ["Au", "4i", 0, 0, 0.3344], ["Zn", "4h", 0, 0.2123, 0.5], ["Zn", "8l", 0, 0.189, 0.1619]], "relaxed_in": "r²SCAN", "starting_structure": "a calculated one from the Alexandria database"}, "ground_state": {"method": "r²SCAN", "program": "dft", "energy_above_hull_meV_per_atom": 66, "magnetic_order": "none"}, "notes_on_the_results": {"notes": ["The plasma frequency is 7.80 eV along c, 7.67 along b and 6.70 along a, with a root mean square of 7.41. On their own k-mesh, these sums have 0.31 states per eV and atom at the Fermi level.", "The resistivity times λ is 9.40 × 10⁻¹⁶ Ω m² along b, 9.70 along c and 11.0 along a, with a harmonic mean of 10.0.", "A check of the slopes at some points suggests that the interpolation makes the plasma frequency about 3% too low.", "The remaining notes are on the crystal's structure and ground state.", "The crystal's relaxation began in space group C2/m with 9 atoms in the primitive cell, and ended within 0.03 Å of the higher symmetry of space group Immm."]}, "run_times": {"this_property": ["r²SCAN single point with band energies, 17 runs (9 atoms, 320 k-points): from 11 s (bands at 320 k-points) to 43 s (bands at 1,098 k-points) on 16 vCPUs, summing to 5.6 min.", "BoltzTraP2, band interpolation and Boltzmann transport, 4 runs (9 atoms, 6 bands): from 11 s (150 irreducible k-points) to 75 s (3,161 irreducible k-points) on 4 vCPUs (AMD EPYC), summing to 1.9 min.", "BoltzTraP2, band interpolation and Boltzmann transport (9 atoms, 6 bands, 9,353 irreducible k-points): 5.3 min on 32 vCPUs (AMD EPYC).", "Together these used 4.4 vCPU-hours."]}}